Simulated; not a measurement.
{"material": "Mo on Ga₂AsP(110)", "family": "semiconductors under one contact", "design": {"semiconductor": "Ga2AsP", "face": "(110)", "contact": "Mo"}, "name": "Mo on Ga₂AsP(110)", "semiconductor": "Ga2AsP", "semiconductor_face": "(110)", "contact": "Mo", "contact_structure": "bcc", "contact_space_group": "Im-3m", "spin": "none, so any magnetic order is left out", "terminating_element": null, "segregated_element": null, "method": "Periodic cells of alternating semiconductor and contact, each with two interfaces and its own orientation of the contact, which takes the strain. The learned potential PET-MAD chose each cell's endings and arrangement. Our DFT code then relaxed all but the semiconductor's middle in r²SCAN (PAW, 480 eV). A barrier joins r²SCAN's Fermi level to the bulk's HSE06 band edges through the electrostatic potential in that middle, with spin–orbit coupling in the valence edge. It and the interface energy are means of the cell's two interfaces. The interface energy is against the bulk semiconductor and the strained contact, whose strain energy is the learned potential's, at the chemical potentials given, which are in the middle of any range that is left free, and against the pure element for any added atoms. That with no reservoir has each cell at the potentials that favour it least, of those that the two crystals allow with the difference between the two mixed elements held as given. A relaxation has settled once its forces are under 0.12 eV/Å and the next step promises under 0.03 eV, or once they are under 0.35 eV/Å and two steps have gained under 0.03 eV.", "check_against_measurements": {"summary": "The calculated electron barriers were compared with 84 published values, for cleanly laid metals and a few silicides on 16 semiconductors, and their difference between two semiconductors under one contact was 0.42 eV off (root mean square), or 0.38 eV without two partly finished cases. Diamond, SiC, GaN and ZnO were then set aside, as their barriers had been 0.6 to 1.2 eV off in separate checks of changing the contact, and on the other eleven it was 0.30 eV off, against 0.58 eV for predicting none, with barriers that were 0.16 eV too low on average, and nearly 0.4 eV on ZnS, ZnTe and CdTe. The difference between two contacts on one III–V crystal was worse than predicting none, and so was that between two nitrides or other such compounds on Si or Ge. On Ge, counting a later comparison, six of the seven contacts that were calculated under 0.35 eV measure 0.49 to 0.60. The ordered alloys, InAs, GaSb, AlSb, AlP, BP, BAs, BeTe, CdSe, the polar faces of CdS, compound contacts on any of these but Si and Ge, hole barriers, interface energies and the effect of changing the face are unchecked.", "properties": {"electron barrier": {"bar": "missed, with an error in a change of 0.42 eV, against a bar of 0.40 and 1.50 for predicting no change, once two partly finished cases are counted", "least_change_taken_as_resolved": "0.45 eV"}}, "failed": {"a barrier's change between two contacts on one III–V crystal": "an error in a change of 0.22 eV, against a bar of 0.40 and 0.17 for predicting no change", "a barrier's change between two nitrides or other such compounds on Si or Ge": "an error in a change of 0.36 eV, against a bar of 0.40 and 0.26 for predicting no change"}}, "notes": ["arsenic's chemical potential is against its layers as r²SCAN relaxed them, which lie much further apart than in grey arsenic", "every interface is clean and at 0 K; the search lets the outer 3 to 4 Å of each crystal mix, which for a reactive metal can take up most or all of the contact, as that may be only 11 Å thick", "the search is short and can miss the lowest arrangement, and the barriers have no image lowering or band bending", "the k-mesh is shifted to leave out the zone's centre, so states at a band's very edge aren't sampled; a negative barrier means that the Fermi level lies in the band, and its size is rough", "VASP supplied the band edges' small steps from the k-mesh to the true extrema, and the spin–orbit shift", "the two mixed elements' chemical potentials differ as the energies of formation of GaAs and GaP do, or as nearly as the contact allows", "Ga₂AsP is an ordered crystal, which stands for the alloy with equal parts"], "caution": "Some of these results are doubtful; see the notes after them.", "electron_barrier_eV": 0.88, "hole_barrier_eV": 0.93, "hse06_band_gap_eV": 1.81, "interface_energy_J_per_m2": 1.17, "interface_energy_with_no_reservoir_J_per_m2": 1.3, "values_are": "means over the cells", "cells_without_a_result": 0, "barrier_standard_error_eV": 0.11, "barrier_standard_error_is": "from these cells' scatter", "chemical_potentials_against_the_elements_eV": {"Ga": -0.44, "As": -0.44, "P": -0.59, "Mo": 0.0}, "cells": [{"contact_face": "(100)", "contact_strains_percent": [1.9, -4.0], "area_angstrom2": 87.4, "formula": "As28Ga59Mo72P35", "electron_barrier_eV": 0.98, "hole_barrier_eV": 0.82, "interface_energy_J_per_m2": 1.06, "k_mesh": [4, 4, 1], "largest_force_eV_per_angstrom": 0.093, "relaxation_settled": true, "thickest_mixed_layer_angstrom": 0.0, "contact_atoms": 72, "contact_atoms_over_3.6_angstrom_from_the_semiconductors": 36, "structure_from_the_learned_potential": {"lattice_angstrom": [[7.861, 5.561, 0.0], [-7.861, 5.561, 0.0], [-4.196, 2.44, 42.072]], "species": ["Mo", "Mo", "Mo", "Mo", "Mo", "Mo", "Mo", "Mo", "Mo", "Mo", "Mo", "Mo", "Mo", "Mo", "Mo", "Mo", "Mo", "Mo", "Mo", "Mo", "Mo", "Mo", "Mo", "Mo", "Mo", "Mo", "Mo", "P", "P", "P", "P", "P", "P", "Ga", "Ga", "Ga", "As", "Ga", "Ga", "Ga", "Ga", "As", "As", "As", "P", "Ga", "P", "P", "P", "Ga", "Ga", "Ga", "Ga", "Ga", "Ga", "Ga", "As", "As", "As", "As", "Ga", "P", "Ga", "P", "Ga", "P", "Ga", "P", "As", "Ga", "As", "Ga", "As", "Ga", "As", "Ga", "Ga", "P", "Ga", "P", "Ga", "P", "Ga", "P", "As", "Ga", "As", "Ga", "As", "Ga", "As", "Ga", "Ga", "P", "Ga", "P", "Ga", "P", "Ga", "P", "As", "Ga", "As", "Ga", "As", "Ga", "As", "Ga", "Ga", "P", "Ga", "P", "Ga", "P", "Ga", "P", "As", "As", "As", "As", "Ga", "Ga", "Ga", "Ga", "Ga", "Ga", "Ga", "P", "Ga", "P", "P", "P", "As", "As", "As", "As", "Ga", "Ga", "Ga", "Ga", "Ga", "Ga", "Ga", "Ga", "P", "P", "P", "P", "P", "Mo", "Mo", "Mo", "Mo", "Mo", "Mo", "Mo", "Mo", "Mo", "Mo", "Mo", "Mo", "Mo", "Mo", "Mo", "Mo", "Mo", "Mo", "Mo", "Mo", "Mo", "Mo", "Mo", "Mo", "Mo", "Mo", "Mo", "Mo", "Mo", "Mo", "Mo", "Mo", "Mo", "Mo", "Mo", "Mo", "Mo", "Mo", "Mo", "Mo", "Mo", "Mo", "Mo", "Mo", "Mo"], "cartesian_positions_angstrom": [[1.883, 4.754, -18.619], [-2.473, 4.138, -18.625], [6.252, 5.381, -18.624], [-3.357, 8.474, -18.612], [1.008, 9.089, -18.615], [-5.102, 5.999, -18.606], [-0.732, 6.61, -18.601], [0.139, 2.287, -18.606], [3.636, 7.226, -18.593], [-4.657, 3.83, -17.084], [2.316, 2.604, -17.076], [-2.055, 1.986, -17.078], [-1.167, 8.767, -17.072], [1.45, 6.941, -17.051], [-2.934, 6.31, -17.046], [4.061, 5.075, -17.01], [-7.293, 5.69, -17.013], [-0.269, 4.446, -17.003], [1.903, 4.791, -15.458], [6.225, 5.382, -15.468], [-2.493, 4.123, -15.467], [-3.393, 8.422, -15.439], [0.133, 2.23, -15.422], [1.059, 8.999, -15.414], [-0.706, 6.682, -15.399], [-5.126, 5.999, -15.388], [3.617, 7.3, -15.333], [-2.884, 6.273, -14.369], [-1.225, 8.827, -14.294], [-4.639, 3.912, -14.274], [2.251, 2.608, -14.22], [-2.01, 1.942, -14.159], [1.486, 6.921, -14.054], [-0.278, 4.491, -14.023], [4.07, 5.1, -13.964], [-7.348, 5.567, -13.87], [-4.061, 3.912, -11.865], [1.838, 8.01, -11.777], [-1.78, 8.618, -11.811], [-2.008, 2.587, -11.785], [2.048, 2.839, -11.781], [0.254, 9.913, -11.678], [4.004, 4.291, -11.676], [-0.06, 4.057, -11.669], [-1.962, 6.979, -10.008], [-3.944, 5.589, -9.988], [-5.838, 7.0, -9.85], [5.911, 6.925, -9.762], [1.915, 6.866, -9.738], [-0.059, 5.59, -9.787], [0.071, 11.24, -9.703], [3.943, 5.643, -9.696], [-1.963, 8.259, -7.932], [1.988, 2.748, -7.854], [1.973, 8.311, -7.848], [-1.972, 2.748, -7.84], [-3.921, 4.197, -7.942], [-0.008, 4.156, -7.838], [-0.001, 9.715, -7.832], [3.954, 4.15, -7.811], [-3.928, 5.598, -5.921], [1.976, 6.954, -5.895], [-0.009, 0.048, -5.88], [-1.962, 6.948, -5.93], [0.006, 5.612, -5.888], [5.891, 6.956, -5.89], [3.94, 5.612, -5.871], [-5.898, 6.944, -5.906], [-3.93, 4.171, -3.931], [1.965, 8.293, -3.931], [0.0, 9.732, -3.931], [-1.965, 8.293, -3.931], [0.0, 4.171, -3.931], [-1.965, 2.732, -3.931], [3.93, 4.171, -3.931], [1.965, 2.732, -3.931], [-3.93, 5.61, -1.965], [1.965, 6.951, -1.965], [0.0, 0.049, -1.965], [-1.965, 6.951, -1.965], [0.0, 5.61, -1.965], [5.896, 6.951, -1.965], [3.93, 5.61, -1.965], [-5.896, 6.951, -1.965], [-3.93, 4.171, 0.0], [1.965, 8.293, 0.0], [0.0, 9.732, 0.0], [-1.965, 8.293, 0.0], [0.0, 4.171, 0.0], [-1.965, 2.732, 0.0], [3.93, 4.171, 0.0], [1.965, 2.732, 0.0], [-3.93, 5.61, 1.965], [1.965, 6.951, 1.965], [0.0, 0.049, 1.965], [-1.965, 6.951, 1.965], [0.0, 5.61, 1.965], [5.896, 6.951, 1.965], [3.93, 5.61, 1.965], [-5.896, 6.951, 1.965], [-3.93, 4.171, 3.931], [1.965, 8.293, 3.931], [0.0, 9.732, 3.931], [-1.965, 8.293, 3.931], [0.0, 4.171, 3.931], [-1.965, 2.732, 3.931], [3.93, 4.171, 3.931], [1.965, 2.732, 3.931], [-3.926, 5.604, 5.887], [1.952, 6.95, 5.898], [-0.006, 0.033, 5.917], [-1.968, 6.953, 5.891], [-0.009, 5.606, 5.884], [5.894, 6.946, 5.917], [3.923, 5.61, 5.895], [-5.897, 6.936, 5.886], [-3.929, 4.143, 7.834], [-0.003, 4.156, 7.836], [3.92, 4.174, 7.862], [-0.013, 9.734, 7.92], [-1.98, 8.306, 7.847], [1.961, 8.303, 7.858], [1.957, 2.724, 7.838], [-1.958, 2.712, 7.903], [0.021, 5.664, 9.727], [-3.973, 5.611, 9.748], [3.938, 5.585, 9.849], [-2.004, 6.901, 9.764], [-0.04, 11.156, 9.924], [-5.925, 6.936, 9.796], [1.987, 6.955, 9.816], [5.899, 6.976, 9.94], [0.142, 4.311, 11.697], [-3.95, 4.17, 11.696], [3.951, 4.185, 11.832], [-0.124, 9.547, 11.84], [1.962, 8.263, 11.804], [-2.101, 8.096, 11.79], [-1.857, 2.941, 11.818], [1.914, 2.624, 11.822], [4.559, 5.744, 13.881], [-6.484, 6.629, 13.852], [0.285, 5.294, 13.95], [-4.109, 4.815, 14.02], [-2.278, 7.136, 14.105], [2.064, 7.779, 14.211], [-0.478, 9.768, 14.256], [-1.475, 2.857, 14.296], [2.895, 3.528, 14.577], [-0.144, 7.542, 15.364], [6.844, 6.267, 15.426], [4.222, 8.056, 15.441], [-2.639, 9.261, 15.49], [-1.883, 5.036, 15.492], [1.612, 9.96, 15.523], [2.427, 5.676, 15.546], [-4.387, 6.94, 15.561], [0.692, 3.162, 15.564], [4.684, 5.972, 17.05], [-6.696, 6.58, 17.058], [-4.027, 4.712, 17.057], [0.294, 5.348, 17.076], [-0.544, 9.66, 17.116], [2.048, 7.828, 17.119], [-2.294, 7.202, 17.126], [-1.44, 2.867, 17.131], [2.946, 3.486, 17.184], [4.242, 8.12, 18.656], [-0.116, 7.508, 18.662], [6.865, 6.272, 18.662], [1.631, 9.979, 18.679], [-1.873, 5.025, 18.679], [-2.743, 9.366, 18.683], [2.494, 5.653, 18.698], [-4.49, 6.884, 18.698], [0.748, 3.178, 18.693], [4.679, 5.96, 20.251], [-1.436, 2.871, 20.267], [0.313, 5.342, 20.258], [-0.557, 9.673, 20.268], [-6.672, 6.58, 20.25], [2.932, 3.492, 20.288], [2.062, 7.815, 20.258], [-4.056, 4.725, 20.253], [-2.306, 7.197, 20.264], [-2.743, 9.36, 21.874], [6.864, 6.274, 21.863], [0.749, 3.182, 21.878], [-0.124, 7.508, 21.873], [1.624, 9.978, 21.867], [-4.491, 6.889, 21.885], [2.493, 5.656, 21.875], [4.241, 8.123, 21.873], [-1.875, 5.037, 21.87]]}, "structure_relaxed_in_r2scan": {"lattice_angstrom": [[7.861, 5.561, 0.0], [-7.861, 5.561, 0.0], [-4.19, 2.45, 41.983]], "species": ["Mo", "Mo", "Mo", "Mo", "Mo", "Mo", "Mo", "Mo", "Mo", "Mo", "Mo", "Mo", "Mo", "Mo", "Mo", "Mo", "Mo", "Mo", "Mo", "Mo", "Mo", "Mo", "Mo", "Mo", "Mo", "Mo", "Mo", "P", "P", "P", "P", "P", "P", "Ga", "Ga", "Ga", "As", "Ga", "Ga", "Ga", "Ga", "As", "As", "As", "P", "Ga", "P", "P", "P", "Ga", "Ga", "Ga", "Ga", "Ga", "Ga", "Ga", "As", "As", "As", "As", "Ga", "P", "Ga", "P", "Ga", "P", "Ga", "P", "As", "Ga", "As", "Ga", "As", "Ga", "As", "Ga", "Ga", "P", "Ga", "P", "Ga", "P", "Ga", "P", "As", "Ga", "As", "Ga", "As", "Ga", "As", "Ga", "Ga", "P", "Ga", "P", "Ga", "P", "Ga", "P", "As", "Ga", "As", "Ga", "As", "Ga", "As", "Ga", "Ga", "P", "Ga", "P", "Ga", "P", "Ga", "P", "As", "As", "As", "As", "Ga", "Ga", "Ga", "Ga", "Ga", "Ga", "Ga", "P", "Ga", "P", "P", "P", "As", "As", "As", "As", "Ga", "Ga", "Ga", "Ga", "Ga", "Ga", "Ga", "Ga", "P", "P", "P", "P", "P", "Mo", "Mo", "Mo", "Mo", "Mo", "Mo", "Mo", "Mo", "Mo", "Mo", "Mo", "Mo", "Mo", "Mo", "Mo", "Mo", "Mo", "Mo", "Mo", "Mo", "Mo", "Mo", "Mo", "Mo", "Mo", "Mo", "Mo", "Mo", "Mo", "Mo", "Mo", "Mo", "Mo", "Mo", "Mo", "Mo", "Mo", "Mo", "Mo", "Mo", "Mo", "Mo", "Mo", "Mo", "Mo"], "cartesian_positions_angstrom": [[1.88, 4.731, -18.605], [-2.477, 4.114, -18.598], [6.248, 5.355, -18.614], [-3.36, 8.449, -18.589], [1.011, 9.062, -18.597], [-5.11, 5.974, -18.59], [-0.737, 6.586, -18.591], [0.133, 2.261, -18.593], [3.626, 7.197, -18.583], [-4.659, 3.806, -17.04], [2.314, 2.574, -17.024], [-2.066, 1.961, -17.037], [-1.176, 8.741, -17.029], [1.443, 6.911, -17.023], [-2.939, 6.283, -16.992], [4.058, 5.042, -16.999], [-7.292, 5.653, -16.997], [-0.28, 4.423, -16.992], [1.915, 4.755, -15.492], [6.218, 5.353, -15.513], [-2.501, 4.074, -15.454], [-3.417, 8.385, -15.407], [0.117, 2.224, -15.457], [1.058, 8.963, -15.38], [-0.713, 6.67, -15.412], [-5.109, 5.983, -15.392], [3.613, 7.302, -15.357], [-2.851, 6.247, -14.294], [-1.247, 8.815, -14.271], [-4.659, 3.886, -14.232], [2.208, 2.568, -14.172], [-1.997, 1.874, -14.108], [1.51, 6.87, -14.024], [-0.265, 4.48, -14.006], [4.069, 5.153, -13.934], [-7.352, 5.61, -13.876], [-4.063, 3.915, -11.854], [1.823, 8.018, -11.799], [-1.79, 8.614, -11.841], [-2.024, 2.577, -11.78], [2.046, 2.849, -11.77], [0.25, 9.956, -11.712], [3.999, 4.317, -11.683], [-0.076, 4.057, -11.669], [-1.954, 7.008, -9.993], [-3.932, 5.616, -9.983], [-5.831, 7.017, -9.837], [5.909, 6.935, -9.753], [1.91, 6.886, -9.744], [-0.062, 5.608, -9.8], [0.073, 11.265, -9.718], [3.936, 5.667, -9.706], [-1.964, 8.274, -7.927], [1.988, 2.757, -7.849], [1.972, 8.318, -7.854], [-1.971, 2.756, -7.836], [-3.921, 4.206, -7.94], [-0.007, 4.168, -7.845], [0.002, 9.733, -7.843], [3.949, 4.168, -7.816], [-3.926, 5.604, -5.922], [1.976, 6.961, -5.894], [-0.006, 0.052, -5.885], [-1.96, 6.956, -5.925], [0.006, 5.617, -5.894], [5.894, 6.961, -5.886], [3.939, 5.62, -5.874], [-5.896, 6.95, -5.901], [-3.93, 4.171, -3.931], [1.965, 8.293, -3.931], [0.0, 9.732, -3.931], [-1.965, 8.293, -3.931], [0.0, 4.171, -3.931], [-1.965, 2.732, -3.931], [3.93, 4.171, -3.931], [1.965, 2.732, -3.931], [-3.93, 5.61, -1.965], [1.965, 6.951, -1.965], [0.0, 0.049, -1.965], [-1.965, 6.951, -1.965], [0.0, 5.61, -1.965], [5.896, 6.951, -1.965], [3.93, 5.61, -1.965], [-5.896, 6.951, -1.965], [-3.93, 4.171, 0.0], [1.965, 8.293, 0.0], [0.0, 9.732, 0.0], [-1.965, 8.293, 0.0], [0.0, 4.171, 0.0], [-1.965, 2.732, 0.0], [3.93, 4.171, 0.0], [1.965, 2.732, 0.0], [-3.93, 5.61, 1.965], [1.965, 6.951, 1.965], [0.0, 0.049, 1.965], [-1.965, 6.951, 1.965], [0.0, 5.61, 1.965], [5.896, 6.951, 1.965], [3.93, 5.61, 1.965], [-5.896, 6.951, 1.965], [-3.93, 4.171, 3.931], [1.965, 8.293, 3.931], [0.0, 9.732, 3.931], [-1.965, 8.293, 3.931], [0.0, 4.171, 3.931], [-1.965, 2.732, 3.931], [3.93, 4.171, 3.931], [1.965, 2.732, 3.931], [-3.922, 5.614, 5.888], [1.958, 6.955, 5.898], [-0.001, 0.041, 5.919], [-1.963, 6.962, 5.894], [-0.007, 5.611, 5.888], [5.897, 6.953, 5.917], [3.928, 5.613, 5.903], [-5.893, 6.948, 5.889], [-3.924, 4.162, 7.836], [-0.007, 4.169, 7.843], [3.927, 4.186, 7.879], [-0.003, 9.741, 7.918], [-1.975, 8.313, 7.857], [1.974, 8.311, 7.858], [1.957, 2.739, 7.844], [-1.962, 2.716, 7.91], [0.034, 5.691, 9.73], [-3.97, 5.631, 9.759], [3.951, 5.595, 9.877], [-2.0, 6.915, 9.772], [-0.029, 11.18, 9.915], [-5.917, 6.96, 9.8], [2.004, 6.967, 9.811], [5.91, 6.988, 9.944], [0.154, 4.355, 11.705], [-3.946, 4.18, 11.688], [3.95, 4.211, 11.902], [-0.123, 9.544, 11.83], [1.967, 8.27, 11.795], [-2.105, 8.106, 11.804], [-1.845, 2.963, 11.82], [1.871, 2.596, 11.87], [4.585, 5.824, 13.884], [-6.48, 6.574, 13.862], [0.268, 5.361, 13.926], [-4.144, 4.823, 13.988], [-2.245, 7.073, 14.079], [2.087, 7.753, 14.167], [-0.469, 9.784, 14.208], [-1.515, 2.814, 14.223], [2.897, 3.55, 14.599], [-0.14, 7.566, 15.378], [6.837, 6.255, 15.451], [4.222, 8.057, 15.489], [-2.627, 9.247, 15.443], [-1.879, 5.011, 15.509], [1.604, 9.932, 15.547], [2.433, 5.688, 15.573], [-4.396, 6.946, 15.549], [0.67, 3.141, 15.521], [4.676, 5.939, 17.032], [-6.692, 6.575, 17.026], [-4.032, 4.706, 17.043], [0.294, 5.326, 17.047], [-0.557, 9.651, 17.072], [2.045, 7.815, 17.084], [-2.306, 7.194, 17.083], [-1.443, 2.857, 17.068], [2.932, 3.477, 17.139], [4.24, 8.113, 18.646], [-0.119, 7.492, 18.638], [6.861, 6.262, 18.648], [1.625, 9.968, 18.656], [-1.872, 5.019, 18.659], [-2.739, 9.352, 18.66], [2.487, 5.645, 18.682], [-4.488, 6.864, 18.674], [0.745, 3.163, 18.667], [4.678, 5.947, 20.19], [-1.437, 2.859, 20.199], [0.309, 5.329, 20.199], [-0.555, 9.665, 20.202], [-6.675, 6.569, 20.187], [2.931, 3.48, 20.213], [2.063, 7.804, 20.192], [-4.053, 4.717, 20.204], [-2.303, 7.193, 20.199], [-2.741, 9.356, 21.843], [6.864, 6.264, 21.842], [0.748, 3.166, 21.851], [-0.124, 7.497, 21.836], [1.628, 9.97, 21.839], [-4.487, 6.883, 21.856], [2.493, 5.637, 21.853], [4.241, 8.107, 21.84], [-1.871, 5.018, 21.847]]}}, {"contact_face": "(110)", "contact_strains_percent": [1.9, 1.8], "area_angstrom2": 43.7, "formula": "As14Ga29Mo35P14", "electron_barrier_eV": 0.77, "hole_barrier_eV": 1.04, "interface_energy_J_per_m2": 1.28, "rough_electron_barriers_at_the_semiconductors_upper_and_lower_faces_from_the_field_in_its_middle_eV": [0.66, 0.88], "k_mesh": [6, 4, 1], "largest_force_eV_per_angstrom": 0.179, "relaxation_settled": true, "thickest_mixed_layer_angstrom": 2.2, "contact_atoms": 35, "contact_atoms_over_3.6_angstrom_from_the_semiconductors": 16, "structure_from_the_learned_potential": {"lattice_angstrom": [[0.0, 5.561, 0.0], [-7.861, 0.0, 0.0], [2.837, -1.133, 40.833]], "species": ["Mo", "Mo", "Mo", "Mo", "Mo", "Mo", "Mo", "Ga", "Mo", "Mo", "Mo", "Mo", "P", "P", "Ga", "Mo", "As", "Ga", "As", "Ga", "P", "P", "Ga", "Ga", "Ga", "Ga", "As", "As", "Ga", "P", "Ga", "P", "As", "Ga", "As", "Ga", "Ga", "P", "Ga", "P", "As", "Ga", "As", "Ga", "Ga", "P", "Ga", "P", "As", "Ga", "As", "Ga", "Ga", "P", "Ga", "P", "As", "As", "Ga", "Ga", "Ga", "Ga", "P", "P", "As", "Ga", "As", "Ga", "Mo", "Mo", "Mo", "Mo", "Mo", "Ga", "Mo", "Mo", "Mo", "Mo", "Mo", "Mo", "Mo", "Mo", "Mo", "Mo", "Mo", "Mo", "Mo", "Mo", "Mo", "Mo", "Mo", "Mo"], "cartesian_positions_angstrom": [[-2.594, 4.022, -18.087], [-5.22, 0.338, -18.083], [0.016, 4.954, -18.055], [-5.202, 3.117, -18.041], [-2.595, 1.244, -18.028], [-7.834, 2.188, -18.011], [-6.47, 4.006, -15.891], [-3.906, 4.955, -15.859], [-1.358, 0.386, -15.879], [-6.534, 1.123, -15.869], [-1.31, 3.263, -15.805], [-3.89, 2.177, -15.789], [-5.52, 2.548, -14.135], [-2.315, 1.744, -14.016], [-7.7, 5.19, -13.911], [-0.008, 2.367, -13.776], [-3.916, 4.416, -12.01], [-2.162, 2.771, -11.745], [-0.033, 4.127, -11.72], [-5.753, 2.878, -11.667], [-5.841, 1.369, -9.848], [-1.998, 1.391, -9.821], [-3.902, 5.513, -9.867], [-0.001, 5.694, -9.768], [-5.877, 2.722, -7.869], [-1.972, 2.737, -7.853], [-7.852, 4.165, -7.871], [-3.929, 4.165, -7.851], [-3.93, 0.048, -5.892], [-5.898, 1.388, -5.9], [0.004, 0.043, -5.893], [-1.958, 1.386, -5.897], [-3.93, 4.171, -3.931], [-5.896, 2.732, -3.931], [0.0, 4.171, -3.931], [-1.965, 2.732, -3.931], [-3.93, 0.049, -1.965], [-5.896, 1.39, -1.965], [0.0, 0.049, -1.965], [-1.965, 1.39, -1.965], [-3.93, 4.171, 0.0], [-5.896, 2.732, 0.0], [0.0, 4.171, 0.0], [-1.965, 2.732, 0.0], [-3.93, 0.049, 1.965], [-5.896, 1.39, 1.965], [0.0, 0.049, 1.965], [-1.965, 1.39, 1.965], [-3.93, 4.171, 3.931], [-5.896, 2.732, 3.931], [0.0, 4.171, 3.931], [-1.965, 2.732, 3.931], [-3.926, 0.02, 5.908], [-5.887, 1.371, 5.881], [-0.013, 0.069, 5.866], [-1.982, 1.392, 5.918], [-7.858, 4.143, 7.794], [-3.935, 4.157, 7.911], [-5.906, 2.738, 7.804], [-1.957, 2.747, 7.879], [-0.047, 5.539, 9.726], [-3.961, 5.69, 9.793], [-5.97, 1.38, 9.732], [-1.956, 1.381, 9.838], [-0.565, 4.38, 11.916], [-5.988, 2.154, 11.948], [-4.162, 5.01, 12.098], [-1.162, 1.489, 12.094], [-2.299, 4.838, 13.828], [-7.592, 2.922, 13.89], [-7.525, 5.721, 13.975], [-5.017, 3.702, 14.015], [-4.995, 0.991, 14.027], [-2.514, 2.088, 14.099], [-1.066, 3.807, 16.109], [-3.647, 5.692, 16.135], [-6.313, 4.728, 16.147], [-1.022, 1.037, 16.133], [-6.305, 1.96, 16.197], [-3.707, 2.943, 16.219], [-2.365, 4.759, 18.368], [-2.368, 1.974, 18.37], [-4.995, 1.034, 18.348], [-7.625, 5.667, 18.354], [-4.987, 3.842, 18.371], [-7.615, 2.908, 18.356], [-3.67, 5.679, 20.595], [-3.692, 2.885, 20.578], [-6.318, 1.967, 20.586], [-1.064, 1.048, 20.55], [-6.297, 4.769, 20.594], [-1.06, 3.831, 20.588]]}, "structure_relaxed_in_r2scan": {"lattice_angstrom": [[0.0, 5.561, 0.0], [-7.861, 0.0, 0.0], [2.828, -1.157, 40.806]], "species": ["Mo", "Mo", "Mo", "Mo", "Mo", "Mo", "Mo", "Ga", "Mo", "Mo", "Mo", "Mo", "P", "P", "Ga", "Mo", "As", "Ga", "As", "Ga", "P", "P", "Ga", "Ga", "Ga", "Ga", "As", "As", "Ga", "P", "Ga", "P", "As", "Ga", "As", "Ga", "Ga", "P", "Ga", "P", "As", "Ga", "As", "Ga", "Ga", "P", "Ga", "P", "As", "Ga", "As", "Ga", "Ga", "P", "Ga", "P", "As", "As", "Ga", "Ga", "Ga", "Ga", "P", "P", "As", "Ga", "As", "Ga", "Mo", "Mo", "Mo", "Mo", "Mo", "Ga", "Mo", "Mo", "Mo", "Mo", "Mo", "Mo", "Mo", "Mo", "Mo", "Mo", "Mo", "Mo", "Mo", "Mo", "Mo", "Mo", "Mo", "Mo"], "cartesian_positions_angstrom": [[-2.581, 4.029, -18.074], [-5.214, 0.388, -18.086], [0.019, 4.979, -18.036], [-5.209, 3.152, -18.02], [-2.586, 1.265, -18.027], [-7.837, 2.207, -18.0], [-6.488, 4.025, -15.857], [-3.906, 4.979, -15.919], [-1.358, 0.434, -15.832], [-6.524, 1.114, -15.841], [-1.298, 3.304, -15.782], [-3.902, 2.206, -15.812], [-5.516, 2.576, -14.131], [-2.331, 1.786, -14.012], [-7.761, 5.187, -13.857], [0.004, 2.323, -13.75], [-3.916, 4.446, -12.018], [-2.189, 2.767, -11.741], [-0.05, 4.094, -11.703], [-5.751, 2.886, -11.668], [-5.848, 1.372, -9.844], [-2.005, 1.388, -9.816], [-3.912, 5.523, -9.865], [-0.004, 5.691, -9.792], [-5.891, 2.721, -7.871], [-1.97, 2.736, -7.857], [-7.857, 4.174, -7.874], [-3.934, 4.16, -7.853], [-3.931, 0.048, -5.9], [-5.899, 1.389, -5.896], [0.002, 0.045, -5.898], [-1.96, 1.388, -5.894], [-3.93, 4.171, -3.931], [-5.896, 2.732, -3.931], [0.0, 4.171, -3.931], [-1.965, 2.732, -3.931], [-3.93, 0.049, -1.965], [-5.896, 1.39, -1.965], [0.0, 0.049, -1.965], [-1.965, 1.39, -1.965], [-3.93, 4.171, 0.0], [-5.896, 2.732, 0.0], [0.0, 4.171, 0.0], [-1.965, 2.732, 0.0], [-3.93, 0.049, 1.965], [-5.896, 1.39, 1.965], [0.0, 0.049, 1.965], [-1.965, 1.39, 1.965], [-3.93, 4.171, 3.931], [-5.896, 2.732, 3.931], [0.0, 4.171, 3.931], [-1.965, 2.732, 3.931], [-3.926, 0.027, 5.913], [-5.884, 1.38, 5.88], [-0.006, 0.071, 5.88], [-1.979, 1.392, 5.906], [-7.854, 4.137, 7.798], [-3.931, 4.165, 7.911], [-5.898, 2.73, 7.824], [-1.956, 2.747, 7.868], [-0.035, 5.525, 9.75], [-3.963, 5.688, 9.819], [-5.972, 1.384, 9.748], [-1.934, 1.385, 9.812], [-0.633, 4.474, 11.943], [-5.961, 2.179, 11.971], [-4.173, 5.039, 12.124], [-1.06, 1.866, 11.956], [-2.369, 4.769, 13.952], [-7.603, 2.969, 13.931], [-7.606, 5.78, 13.942], [-5.012, 3.674, 14.0], [-5.001, 0.956, 14.027], [-2.464, 2.004, 14.105], [-1.066, 3.796, 16.09], [-3.67, 5.69, 16.134], [-6.304, 4.735, 16.143], [-1.002, 1.019, 16.169], [-6.323, 1.956, 16.199], [-3.703, 2.913, 16.206], [-2.377, 4.75, 18.373], [-2.367, 1.964, 18.369], [-5.001, 1.036, 18.366], [-7.624, 5.654, 18.35], [-4.989, 3.834, 18.355], [-7.616, 2.918, 18.358], [-3.693, 5.677, 20.585], [-3.688, 2.891, 20.566], [-6.311, 1.967, 20.561], [-1.066, 1.057, 20.543], [-6.306, 4.759, 20.577], [-1.072, 3.828, 20.571]]}}], "notes_on_the_results": {"notes": ["in cell 1 the two interfaces together are rich in the semiconductor's anions, as the search could choose among a face's endings and add atoms; a real contact with fewer to draw on could have another barrier", "in 1 of its 2 cells the two crystals have mixed, so the interface isn't abrupt: the barrier there is that of the mixed layer found, and not of the contact's own crystal and face, and the interface energy includes the heat of that reaction, as far as this thin cell and short search let it go", "the search could add or remove atoms at the chemical potentials given, as if from a reservoir, and the interface energy includes what that gained; had the two crystals been their only source, with pure elements left over or the alloy's proportions shifted, the same cells would give 1.30 J/m², or less if those elements reacted in turn"]}, "run_times": ["structure search with the learned potential PET-MAD, 3 runs (92 to 194 atoms): 436 to 685 s each on 16 vCPUs (AMD EPYC).", "r²SCAN relaxation in our DFT code, 2 runs (92 to 194 atoms): 235 to 428 s each on 16 vCPUs (AMD EPYC).", "r²SCAN single point in our DFT code (194 atoms): 1,177 s on 60 vCPUs (Intel Xeon).", "r²SCAN single point in our DFT code (92 atoms): 139 s on 16 vCPUs (AMD EPYC)."]}